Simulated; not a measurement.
{"step": "Ru(cyclo[CCHCHCHCH])(CH3)(CO)2* → Ru(CH3)(CO)2* + cyclo[CCHCHCHCH]*", "face": "Ru(0001)", "about": "Part of a network of reactions for the thermal atomic layer deposition of Ru on itself. The slab was cut from the crystal at rev-vdW-DF2's lattice (a = 2.711, c = 4.276 Å), and is 6.4 Å thick, with its lowest 50% of atoms held. In rev-vdW-DF2's tests of this slab with Cl, CO and an adatom, a finer k-mesh than the energies' moved an energy of adsorption by up to 0.01 eV (0.5%), a wider cell (where the site was the same) by 0.01 eV (0.6%), and more held layers by 0.07 eV (3.3%), where the percentages are of those energies' mean size.", "method": "Plane-wave PAW DFT in our DFT code. rev-vdW-DF2 made the structures and vibrations, from starts that learned potentials proposed, and r²SCAN+rVV10, optB88-vdW and RPBE are single points on those structures. optB88-vdW is close kin to rev-vdW-DF2, so their agreement shows little, and RPBE has no dispersion, so it binds large fragments too weakly. A star marks what is adsorbed. Each fragment is alone in its cell on a clean face, where a film that grows is crowded and rough. Energies are electronic, with no zero-point energy unless they say so. The slab is Ru100, with its lowest 50 atoms held, in a cell of 1.59 nm² by 25 Å, with a dipole correction. Its k-mesh is 2×2 shifted for structures and 3×3 shifted for energies, which are extrapolated from a Gaussian smearing of 0.2 eV. Each energy had a search for lower electronic states. rev-vdW-DF2's also tested for a magnet, and the other methods have spin only where it found one. Wavenumbers are with the slab held still, so by the reduced mass the stretch of a bond to one of its atoms is too low, by up to about half where that atom is much the lighter. Reactants and products are each at their lowest found, and apart, from runs that aren't among those timed here. Atoms count as bonded within 1.22 times the sum of their covalent radii plus 0.1 Å, and hollows of different stacking aren't told apart.", "search": "The learned potential PET-MAD began 32 scans, and refined the lowest, which it also tried at 24 other places. Another learned potential climbed from 32 copies of the lowest tops. A second search began from a low pose of Ru(cyclo[CCHCHCHCH])(CH3)(CO)2* that DFT had relaxed. DFT tried 6 of the lowest paths, and a lower one may exist. Moves between sites and conformers are taken to be faster than the step. One calculator jumped between all these structures, which is the likely cause of any warning on its trajectory's energy.", "known_errors": ["Against 15 barriers of small molecules on Ru, Rh, Ir and NiAl, derived from measurements (three are those of functionals that match molecular beams, one of them RPBE), the mean absolute error was 0.41 eV (46% of the mean size) in rev-vdW-DF2, 0.50 (55%) in r²SCAN+rVV10, 0.35 (39%) in optB88-vdW and 0.16 (18%) in RPBE. On average rev-vdW-DF2 put the 7 from the gas 0.56 eV (77%) too low, the 5 splittings on the surface 0.29 eV (31%) too low and the 3 recombinations 0.28 eV (22%) too high. In rev-vdW-DF2, 29 differences between them of over 0.2 eV (0.87 on average) were 58% off, and 86% had the right sign. So rev-vdW-DF2 missed our pass mark (0.2 eV and 25%, with differences under 50% off and 85% right in sign). RPBE met it. Trends between faces are barely tested. No measured case had a halogen, a precursor or a large ligand, or was on Mo or a silicide.", "In all 26 whole reactions that were checked against tabulated enthalpies (of metal halides, carbonyls and RuO₄), all four methods put the way from the gaseous precursor to the film too far uphill, by a mean 1.6 to 1.9 eV a molecule (47% to 57% of the mean size). Their spread doesn't show this error, and how it's shared among the steps is unknown.", "A random 162 steps were searched again on PET-MAD alone, about three times as hard and from another seed. In rev-vdW-DF2 its top was over 0.1 eV lower (about 14% of a typical barrier) in 24, and that much higher in 11. Only 10 of the lower ones were converged saddles that lead to the products, and those were at most 0.5 eV lower.", "As a test of the program alone, VASP made r²SCAN+rVV10 single points on the same structures for 1099 steps of smaller fragments without spin. Its barriers differed from our DFT code's by a mean 0.004 eV (0.6% of their mean size), and by at most 0.03."], "outcome": "The top is a saddle that was converged on DFT's forces, with a negative curvature along its mode. DFT relaxations from its two sides gave the structures before and after it. Those could stop at 0.05 eV/Å, so either may be a shelf and no true minimum.", "top_above_the_reactants_eV": {"rev-vdW-DF2": 0.98, "r²SCAN+rVV10": 1.03, "optB88-vdW": 0.99, "RPBE": 1.03, "range": "0.05 eV, 5% of their mean size (0.05 eV without RPBE)"}, "reaction_energy_eV": {"rev-vdW-DF2": 0.82, "r²SCAN+rVV10": 0.82, "optB88-vdW": 0.87, "RPBE": 0.72, "range": "0.15 eV, 19% of their mean size (0.05 eV without RPBE)", "signs": "agree"}, "rates": {"about": "By transition-state theory, at kT/h over the highest in free energy of the top and the two sides, with no tunnelling, diffusion or count of equivalent paths. Where two fragments meet, a constant is per site, and is to be multiplied by both coverages. The adsorbate's atoms vibrate harmonically on a rigid slab, with imaginary modes and those under 50 cm⁻¹ raised to that, which understates the entropy of what is loosely bound.", "°C": [200, 300, 400], "forward": {"rev-vdW-DF2_zero_point_change_to_the_top_eV": -0.05, "rev-vdW-DF2_prefactor_over_the_top_at_300_°C_per_s": "4.9e+12", "log10_rate_constant_per_s": {"rev-vdW-DF2": [2.8, 4.5, 5.8], "r²SCAN+rVV10": [2.2, 4.0, 5.4], "optB88-vdW": [2.6, 4.4, 5.7], "RPBE": [2.2, 4.0, 5.4], "range": [0.6, 0.5, 0.4], "range_without_RPBE": [0.6, 0.5, 0.4]}}, "backward": {"rev-vdW-DF2_zero_point_change_to_the_top_eV": 0.0, "rev-vdW-DF2_prefactor_over_the_top_at_300_°C_per_s": "1.8e+12", "log10_rate_constant_per_s": {"rev-vdW-DF2": [10.6, 10.9, 11.1], "r²SCAN+rVV10": [10.0, 10.4, 10.7], "optB88-vdW": [10.9, 11.1, 11.3], "RPBE": [8.9, 9.5, 9.9], "range": [2.0, 1.6, 1.4], "range_without_RPBE": [0.9, 0.7, 0.6]}}}, "in_rev-vdW-DF2": {"apart": {"Ru(cyclo[CCHCHCHCH])(CH3)(CO)2*": "Ru to 3 Ru; C to 1 Ru (×6); C to 3 Ru", "Ru(CH3)(CO)2*": "Ru to 3 Ru; C to 2 Ru; O to 1 Ru; C to 3 Ru", "cyclo[CCHCHCHCH]*": "C to 3 Ru; C to 1 Ru (×4)"}, "along_the_path": {"before": {"eV_against_the_top_on_the_structures_mesh": -0.98, "parting_Ru1–C6_Å": 2.02, "bonded": "Ru to 3 Ru; C to 1 Ru (×6); C to 3 Ru"}, "top": {"eV_against_the_top_on_the_structures_mesh": 0.0, "parting_Ru1–C6_Å": 2.67, "bonded": "Ru to 3 Ru; C to 2 Ru (×2); C to 1 Ru (×2); C to 3 Ru; O to 1 Ru"}, "after": {"eV_against_the_top_on_the_structures_mesh": -0.14, "parting_Ru1–C6_Å": 3.31, "bonded": "Ru to 3 Ru; C to 3 Ru (×2); C to 1 Ru (×4); C to 2 Ru; O to 1 Ru"}}, "at_the_top": {"bonds_to_the_slab_Å": {"Ru1–Ru(s)": [2.51, 2.59, 2.68], "C6–Ru(s)": [2.11, 2.5], "C7–Ru(s)": [2.14], "C13–Ru(s)": [2.15], "C15–Ru(s)": [2.04, 2.07, 2.13], "C17–Ru(s)": [2.07, 2.43], "O18–Ru(s)": [2.27]}, "own_bonds_Å": {"Ru1–C2": 2.07, "C6–C7": 1.48, "C7–C9": 1.46, "C9–C11": 1.43, "C6–C13": 1.47, "C11–C13": 1.46, "Ru1–O16": 2.28, "C15–O16": 1.25, "Ru1–C17": 1.91, "C17–O18": 1.24}, "bader_charge_e": -1.25, "bader_charges_e": {"Ru1": 0.61, "C2": -0.21, "C6": -0.26, "C7": -0.14, "C9": -0.11, "C11": -0.1, "C13": -0.14, "C15": 0.4, "O16": -1.08, "C17": 0.52, "O18": -1.1}, "work_function_eV": {"clean": 5.29, "with_it": 4.92}, "d_band_centre_of_the_bonded_atoms_when_clean_eV": -1.46, "largest_move_of_a_slab_atom_Å": 0.14, "wavenumbers_cm-1": "90i 68 79 101 123 139 143 152 164 174 181 193 245 260 287 325 348 368 384 403 475 490 515 584 586 607 696 713 731 749 765 781 845 927 959 1002 1025 1102 1114 1219 1230 1304 1342 1356 1382 1413 1484 2906 3002 3049 3071 3084 3103 3115", "structure_Å": "Ru1 0.00 0.00 2.12; C2 -0.13 0.20 4.18; H3 -0.25 -0.81 4.60; H4 0.87 0.61 4.43; H5 -0.92 0.88 4.51; C6 -2.34 -1.25 1.81; C7 -3.66 -0.65 2.09; H8 -3.78 0.35 2.51; C9 -4.60 -1.74 2.32; H10 -5.59 -1.61 2.76; C11 -3.88 -2.97 2.33; H12 -4.27 -3.90 2.74; C13 -2.47 -2.69 2.10; H14 -1.66 -3.31 2.49; C15 1.49 -2.09 1.39; O16 1.09 -1.95 2.57; C17 -1.05 1.57 1.83; O18 -2.09 2.12 2.21; Ru(s) -1.33 -0.60 0.08; Ru(s) 0.11 1.80 0.14; Ru(s) 1.48 -0.51 0.05; Ru(s) -2.58 -2.92 -0.03; Ru(s) -3.98 -0.52 -0.03; Ru(s) 0.10 -2.95 0.03; Ru(s) 2.85 -2.90 0.11; Ru(s) -2.63 1.89 0.02"}}, "notes": ["Whatever has over nine atoms other than H is in a wider cell than the rest. Each energy is taken against its own cell's clean slab."], "doubts": ["Some of these results are doubtful; see the notes after them."], "notes_on_the_results": {"doubts": ["Ru(cyclo[CCHCHCHCH])(CH3)(CO)2* has a ligand that touches its Ru only by another atom than the usual C, which is 2.66 Å away.", "Ru(cyclo[CCHCHCHCH])(CH3)(CO)2* has a ring that lies on the slab, and holds its Ru by only one carbon, so it's well on the way to splitting.", "Ru(CH3)(CO)2* has a ligand that touches its Ru only by another atom than the usual C, which is 2.61 Å away."]}, "run_times": ["a search for a fragment's poses with the learned potential PET-MAD (118 atoms): 979 s on 16 vCPUs (AMD EPYC).", "a search for a step's saddles with the learned potential PET-MAD, 2 runs (118 atoms): 744 to 2,433 s each on 16 vCPUs (AMD EPYC, Intel Xeon).", "rev-vdW-DF2 search for a saddle and its ends in our DFT code, with the learned potential PET-MAD choosing the steps, 3 runs (118 atoms): 1,481 to 6,592 s each on 16 vCPUs (AMD EPYC, Intel Xeon).", "rev-vdW-DF2 relaxation of a slab in our DFT code (100 atoms): 82 s on 16 vCPUs (AMD EPYC).", "rev-vdW-DF2 single point on a slab in our DFT code, with a search for lower electronic states, 3 runs (100 to 118 atoms): 47 to 2,126 s each on 16 vCPUs (AMD EPYC, Intel Xeon).", "r²SCAN+rVV10 single point on a slab in our DFT code, with a search for lower electronic states, 2 runs (100 to 118 atoms): 266 to 614 s each on 16 vCPUs (AMD EPYC).", "optB88-vdW single point on a slab in our DFT code, with a search for lower electronic states, 2 runs (100 to 118 atoms): 78 to 180 s each on 16 vCPUs (AMD EPYC, Intel Xeon).", "RPBE single point on a slab in our DFT code, with a search for lower electronic states, 2 runs (100 to 118 atoms): 54 to 113 s each on 16 vCPUs (AMD EPYC).", "searches for saddles and their ends with a learned potential, and not DFT (118 atoms): 29 s on one shared H100.", "rev-vdW-DF2 force constants of an adsorbate by finite differences in our DFT code, 3 runs (118 atoms): 1,270 to 4,773 s each on 16 vCPUs (AMD EPYC, Intel Xeon)."]}